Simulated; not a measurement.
{"formula": "Hf6MnAl2", "space_group": "P-62m", "property": "magnetocrystalline anisotropy and orbital moments", "method": {"name": "r²SCAN with spin–orbit coupling, in the projected form, by second variation, summed by tetrahedra", "program": "dft", "known_error": "On 20 ferromagnetic metals in our tests, given their measured structures and orders, it had the measured easy direction for 16 and the anisotropy constant within a factor of two for 10, but another order can reverse its sign. r²SCAN has no unique form for spins that can tilt. On 60 random magnets with small cells, in the DFT code but with smearing, older PAW data and coarser k-meshes, the spin–orbit part in its multicollinear form, which we trust less, differed from the projected form's by a median of 21%, and had the other sign for 6. In the projected form, second variation came within 10% of self-consistent runs for 56 of the 58 of those that had both."}, "notes": ["With so heavy an element, second variation can be a third off a self-consistent result.", "The anisotropy is for 0 K, and includes the dipolar energy. We haven't tested the orbital moments against measurements.", "An element's sites are numbered as they come in the structure.", "The remaining notes are on the crystal's structure and ground state.", "A non-collinear magnetic order, of which none was calculated, may be lower.", "r²SCAN can give a metal moments that are too large, or that the real one lacks, and can choose the wrong order."], "values": {"anisotropy_constant_MJ_per_m3": 0.83, "anisotropy_energy_meV_per_magnetic_atom": 0.93, "easy_axis": "c", "hard_axis": "a", "direction_is_clear_of_the_k_point_error": true, "orbital_moments_μB": {"spins along c": {"Hf1": -0.034, "Mn": -0.032}, "spins along [120]": {"Hf1": -0.032, "Mn": -0.048}}}, "structure": {"cell": {"a": 7.869, "c": 3.317}, "sites": [["Hf", "3f", 0.3865, 0, 0], ["Hf", "3g", 0.7383, 0, 0.5], ["Mn", "1a", 0, 0, 0], ["Al", "2d", "1/3", "2/3", 0.5]], "relaxed_in": "r²SCAN", "starting_structure": "a calculated one from the Alexandria database"}, "ground_state": {"method": "r²SCAN", "program": "dft", "energy_above_hull_meV_per_atom": 36, "magnetic_order": "antiferromagnetic"}, "notes_on_the_results": {"notes": ["In the calculated order, spins are opposed in all of the Mn–Mn pairs at 3.32 Å. The real crystal's pattern can be another.", "Spin–orbit coupling is added to the collinear state by second variation. In r²SCAN the spin moments within atomic spheres are Hf1 ±0.25 and ±0.16; Mn ±2.53 μB.", "The easiest direction is c. Spins along [120] cost 0.93 meV per magnetic atom more, and along a, the hardest, 0.99. The barrier between the first two is K = 0.83 MJ/m³, to within about 0.08 from the k-points and how they are summed. The order has less symmetry than the crystal, and this is for the domain whose spins are reversed by the shortest step along [110] and kept by that along a.", "In meV per magnetic atom, the energy along [120] less that along c is made of +0.85 from spin–orbit coupling in second variation with smearing, +0.09 from removing the smearing and −0.01 from the dipolar fields between the atoms (without a sample's shape). Half the change in each element's spin–orbit energy is Hf +0.85, Mn +0.01, Al −0.01. That splits what two elements cause together equally between them, and would add up to the first part if second order were exact.", "Orbital moments are means over a site's atoms, projected on orthogonalised (Löwdin) atomic orbitals, in second variation, and positive where parallel to the atom's spin.", "The dipolar part is summed over the spin density of the run without spin–orbit coupling. It leaves out each atom's field on itself, taking an atom to be all the points that lie nearest to it.", "In its projected form, r²SCAN sees the spin density only along the direction that is being tested, so a tilt of the spins away from that direction has no exchange field.", "The finest k-mesh has 1,080 points. The directions' energies are summed on it by tetrahedra, which have no smearing but converge more slowly with the k-mesh. The density, the spin and orbital moments and the elements' shares have a Gaussian smearing of 0.1 eV. The PAW data and the cutoff, of 528 eV, are the defaults of the DFT code."]}, "run_times": {"this_property": ["r²SCAN single point (18 atoms, 135 k-points, spin-polarised): 78 s on 8 vCPUs (Intel Xeon).", "NumPy and SciPy, dipolar sum over the spin density: 8 s on 8 vCPUs (Intel Xeon).", "r²SCAN single point with force-theorem magnetic anisotropy, continued from the converged state (18 atoms, 135 k-points, 1,080-point k-mesh for the non-self-consistent bands, spin-polarised): 14 min on 8 vCPUs (Intel Xeon).", "Together these used 2.0 vCPU-hours."]}}